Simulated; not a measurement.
{"formula": "PbVOBr4", "space_group": "C2", "property": "relaxed structure and formation energy", "method": {"name": "r²SCAN+U+rVV10 (U = 1 eV on V)", "program": "dft", "known_error": "On oxides and halides with a U in our tests, it missed measured formation enthalpies by 0.03 eV per atom and volumes by 2% on average. Its competing phases and elements may have used any of our builds. Put on one zero, their energies agreed within 0.13 meV per atom in nine of ten, but about one magnetic run in fifty ended in another state."}, "notes": ["A learned potential took the relaxation's first steps, and DFT finished it. No distortion of lower symmetry was looked for, except any that an order of spins or orbitals brings, so the crystal may be unstable against one.", "The values with spin–orbit coupling rest on a further run, with no atom moved and the spins started along c. All the others leave it out. In our tests on four compounds of Pb, formation energies lay 0.12 eV per atom below measured enthalpies on average without the coupling, and 0.03 below with it.", "The hull is built from a list of measured and predicted phases of these elements, in the same method. Most of those were relaxed by a learned potential and then loosely by DFT, which in a few left the potential's cell as it was.", "The energies of the metals with a U, and of O₂, F₂ and Cl₂, each have a shift that is fitted to measured formation enthalpies.", "A label such as Br1 counts that element's sites, in the structure's order.", "Our list of phases has no other structure of this formula, so none was compared.", "Its gap is called direct or indirect in the zone of the magnetic cell, which is twice as large as the crystal's primitive cell and folds its bands.", "In our tests on five chlorides and bromides, the gap in r²SCAN with a U was up to 1.5 eV too narrow.", "r²SCAN+U+rVV10 can choose the wrong magnetic order, or give one to a crystal that really has none.", "A U can give moments to a compound with one d electron that really has none, as it does the metal SrVO₃, and VO₂, whose ions really pair."], "caution": "Some of these results are doubtful; see the notes after them.", "values": {"formation_energy_eV_per_atom": -1.273, "energy_above_hull_meV_per_atom": 20, "band_gap_eV": 1.63, "gap_is_direct": false, "least_direct_gap_eV": 1.64, "density_g_per_cm3": 5.67, "volume_Å3_per_atom": 24.86, "magnetic_order": "antiferromagnetic", "kind_of_order_is_decided_in_this_method": true, "net_moment_μB_per_formula_unit": 0.0, "formation_energy_with_spin_orbit_eV_per_atom": -1.231, "band_gap_with_spin_orbit_eV": 1.59, "dimensions_of_bonding": 2, "is_polar": true, "nearest_neighbours_Å": {"V–O": 1.63, "V–Br": 2.53, "Pb–Br": 3.13}, "neighbours": {"Pb": "8 Br at 3.13 to 3.19 Å [PbBr₈ cube]", "V": "2 O at 1.63 and 2.17 Å (180° apart) and 4 Br (2 at 2.53 and 2 at 2.54 Å) [VO₂Br₄ octahedron, uneven bonds, angles 84 to 96°]", "O": "2 V at 1.63 and 2.17 Å (180° apart)", "Br1": "1 V at 2.54 Å and 2 Pb at 3.15 and 3.19 Å", "Br2": "1 V at 2.53 Å and 2 Pb at 3.13 and 3.18 Å"}, "shortest_distances_of_other_pairs_Å": {"Pb–Pb": 3.8, "V–V": 3.8, "Pb–V": 3.98}, "lowest_mixture_of_other_formulas": [{"formula": "VOBr2", "space_group": "Imm2", "share_of_atoms": 0.571, "formation_energy_eV_per_atom": -1.473, "structure_is_by_analogy": true}, {"formula": "PbBr2", "space_group": "Pnma", "share_of_atoms": 0.429, "formation_energy_eV_per_atom": -1.055, "structure_is_from": "the Materials Project"}], "energy_above_that_mixture_meV_per_atom": 20}, "structure": {"cell": {"a": 13.168, "b": 3.8, "c": 7.246, "beta": 106.26}, "sites": [["Pb", "2a", 0, 0, 0], ["V", "2b", 0, 0.4353, 0.5], ["O", "2b", 0, 0.006, 0.5], ["Br", "4c", 0.1396, 0.5098, 0.8194], ["Br", "4c", 0.138, 0.5107, 0.3202]], "relaxed_in": "r²SCAN+U+rVV10 (U = 1 eV on V)", "before_relaxation": {"source": "a calculated one from the Alexandria database", "space_group": "C2", "cell": {"a": 14.942, "b": 3.822, "c": 7.362, "beta": 104.85}, "sites": [["Pb", "2a", 0, 0, 0], ["V", "2b", 0, 0.447, 0.5], ["O", "2b", 0, 0.0029, 0.5], ["Br", "4c", 0.1235, 0.5085, 0.8139], ["Br", "4c", 0.1228, 0.5086, 0.3132]]}}, "notes_on_the_results": {"notes": ["Through its 8 Br, Pb shares faces with 2 Pb, and edges with 4 V. Through its 2 O and 4 Br, V shares edges with 4 Pb, and corners with 2 V (V–O–V 180°).", "The strongest bonds, judged by their lengths, form layers, and the shortest contact between those is Br–Br at 3.83 Å.", "The formation energy is relative to fcc Pb, V's fitted energy, O₂'s fitted energy and solid Br₂.", "Occupations of the d shells' natural orbitals, out of 1 for each spin, with U = 1 eV on V: V, majority 0.99, 0.37, 0.31 × 2, 0.30 and minority 0.31, 0.29, 0.22 × 2, 0.07.", "The electrons with a U may settle in several states, and this is the lowest that a search found in this cell."]}, "run_times": {"relaxation_and_ground_state": ["The learned potential PET-OMat, first guess at the structure, which DFT may not use (7 atoms): 11 s on 4 vCPUs (Intel Xeon).", "r²SCAN+U+rVV10 single point, 10 runs: from 9 s (7 atoms, 60 k-points, light settings) to 22 s (7 atoms, 72 k-points, spin-polarised, light settings) on 4 vCPUs (Intel Xeon), summing to 2.9 min.", "r²SCAN+U+rVV10 single point, 10 runs (spin-polarised, light settings): from 4 s (14 atoms, 30 k-points) to 12 s (14 atoms, 80 k-points) on 16 vCPUs, summing to 83 s.", "r²SCAN+U+rVV10 search for the lowest filling of the orbitals, 2 runs (spin-polarised, light settings): 23 s (7 atoms, 15 k-points) and 36 s (14 atoms, 12 k-points) on 4 vCPUs (Intel Xeon).", "r²SCAN+U+rVV10 relaxation, 7 runs (spin-polarised): from 9 s (7 atoms, 60 k-points, 8 steps) to 39 s (14 atoms, 120 k-points, 2 steps) on 16 vCPUs, summing to 2.7 min.", "r²SCAN+U+rVV10 single point with band energies, 4 runs (14 atoms, spin-polarised): from 5 s (24 k-points, bands at 13 k-points) to 20 s (120 k-points, bands at 63 k-points) on 16 vCPUs (AMD EPYC), summing to 45 s.", "r²SCAN+U+rVV10+SOC single point with band energies (14 atoms, 24 k-points, bands at 13 k-points): 9 s on 16 vCPUs (AMD EPYC).", "Together these used 97 vCPU-minutes."]}}